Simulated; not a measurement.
{"formula": "C16H14N2OS2", "space_group": "C2", "property": "spin–orbit splittings at the band edges", "method": {"name": "r²SCAN with spin–orbit coupling", "program": "dft", "known_error": "In our tests on 11 semiconductors with no atom heavier than tellurium, r²SCAN's split-off energies were typically 5% under the measured ones (in Carrier and Wei, arXiv:cond-mat/0403409), while its gaps are usually too narrow, and its spin splittings have had only one test against measurement (Sakano et al., arXiv:1205.3005)."}, "notes": ["The bands, and so the gap, were made self-consistent with spin–orbit coupling, with no atom moved.", "Coordinates of k are in the reciprocal axes of the conventional cell.", "The remaining notes are on the crystal's structure and ground state.", "In a crystal of molecules, the gap in r²SCAN+rVV10 was typically 35 to 45% narrower than by G₀W₀ in our tests."], "structure": {"cell": {"a": 15.82, "b": 10.487, "c": 9.698, "beta": 107.09}, "sites": [["C", "4c", -0.0101, 0, 0.2863], ["C", "4c", 0.0331, 0.4237, 0.6988], ["C", "4c", 0.0515, 0.9189, 0.233], ["C", "4c", 0.0678, 0.7915, 0.2756], ["C", "4c", 0.1021, 0.3365, 0.7593], ["C", "4c", 0.0948, 0.9696, 0.1386], ["C", "4c", 0.1251, 0.7175, 0.226], ["C", "4c", 0.1275, 0.2591, 0.6583], ["C", "4c", 0.1385, 0.3342, 0.9075], ["C", "4c", 0.1537, 0.8975, 0.0906], ["C", "4c", 0.1695, 0.7699, 0.1342], ["C", "4c", 0.1891, 0.6014, 0.6261], ["C", "4c", 0.2099, 0.2602, -0.0107], ["C", "4c", 0.2321, 0.6906, 0.0858], ["C", "4c", 0.2273, 0.3969, 0.3776], ["C", "4c", 0.2311, 0.2554, 0.1383], ["H", "4c", 0.0616, 0.0413, 0.8039], ["H", "4c", 0.0259, 0.0791, 0.3511], ["H", "4c", 0.0343, 0.7496, 0.3474], ["H", "4c", 0.0427, 0.9458, 0.6479], ["H", "4c", 0.0819, 0.0677, 0.1032], ["H", "4c", 0.1087, 0.3984, 0.9678], ["H", "4c", 0.1365, 0.6187, 0.2582], ["H", "4c", 0.1249, 0.5793, 0.5507], ["H", "4c", 0.1869, 0.9403, 0.0187], ["H", "4c", 0.2295, 0.6517, 0.5702], ["H", "4c", 0.1801, 0.4465, 0.4203], ["H", "4c", 0.2333, 0.9651, 0.6615], ["H", "4c", 0.2229, 0.5144, 0.6741], ["H", "4c", 0.232, 0.8352, 0.5391], ["O", "4c", 0.2401, 0.5756, 0.106], ["N", "4c", 0.0228, 0.4962, 0.3507], ["N", "4c", 0.1464, 0.1981, 0.5721], ["S", "4c", 0.166, 0.6962, 0.7661], ["S", "4c", 0.1573, 0.3095, 0.2265]], "relaxed_in": "r²SCAN+rVV10", "starting_structure": "a measured one from the Crystallography Open Database"}, "values": {"r²SCAN_gap_without_the_coupling_eV": 2.08, "r²SCAN_gap_with_the_coupling_eV": 2.08, "valence_top_at": "zone-boundary point k = (0, 0, 0.5)", "conduction_bottom_at": "zone-boundary point k = (1, 0, −0.5)", "valence_spin_splitting_meV": 0, "valence_spin_splitting_coefficient_α_eV_Å": "under 0.05", "conduction_spin_splitting_meV": 0, "conduction_spin_splitting_coefficient_α_eV_Å": "under 0.05"}, "ground_state": {"method": "r²SCAN+rVV10", "program": "dft", "energy_above_hull_meV_per_atom": 270, "magnetic_order": "none"}, "notes_on_the_results": {"notes": ["Without the coupling, neither edge is a threefold level that lies clear of the other bands, so no split-off energy is given.", "Spins at the valence edge: the band's two branches lie within 1 meV of each other. Near the zone-boundary point k = (0, 0, 0.5) they have no splitting that is linear in k, or one with a coefficient under 0.05 eV Å.", "Spins at the conduction edge: the band's two branches lie within 1 meV of each other. Near the zone-boundary point k = (1, 0, −0.5) they have no splitting that is linear in k, or one with a coefficient under 0.05 eV Å.", "The remaining notes are on the crystal's structure and ground state.", "Its volume ends 7% smaller than in the measured structure from which it began. The calculation leaves out thermal and zero-point expansion."]}, "run_times": {"this_property": ["r²SCAN single point, 2 runs (70 atoms): 16 s (18 k-points) and 46 s (60 k-points) on 16 vCPUs (Intel Xeon).", "r²SCAN single point with band energies, 3 runs (70 atoms, 18 k-points): from 39 s (bands at 15 k-points) to 72 s (bands at 47 k-points) on 16 vCPUs (Intel Xeon), summing to 3.0 min.", "r²SCAN+SOC single point with band energies (70 atoms, 18 k-points, with a search for the band edges over many further k-points): 1.9 min on 16 vCPUs (AMD EPYC).", "Together these used 94 vCPU-minutes."]}}